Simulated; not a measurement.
{"material": "amorphous B₄₄N₃₀H₁₈C₈ at 1.921 g/cm³", "family": "covalent amorphous films", "design": {"base": "B", "second": "H", "second_percent": 18, "third": "N", "third_percent": 30, "fourth": "C", "fourth_percent": 8, "packing": 64}, "nominal_atomic_percent": {"B": 44.0, "C": 8.0, "H": 18.0, "N": 30.0}, "method": "One cell of this glass, which learned potentials quenched from the melt and DFT then relaxed. One cell's values scatter about the glass's. Springs hindered gas molecules from forming while it was hot, and where there is Si they also hinder any O from bonding to C or H. The density is an input. So fast a quench leaves far more dangling bonds than a real film has, and the composition may really crystallise or unmix. VASP then calculated the cells in r²SCAN+rVV10 at one k-point, without spin. A cell counts as relaxed if no force is over 0.15 eV/Å. A learned potential proposes how the ions follow a strain or a field, and directions in which it slides are pinned. That can leave one cell's modulus a fifth too high. The moduli are Voigt's averages, an upper bound. Neighbours are counted within 0.4 Å of the sum of their covalent radii but not across four-membered rings, and their means are over the atoms other than hydrogen. The mean bond length averages each kind of bond's median, and leaves out bonds to hydrogen. The formation energy is from the elements' crystals and molecules, whose runs had their own cutoff and k-meshes, with no correction. The electrons' responses are plain r²SCAN's. The spectrum is of independent electrons on a finer mesh, with the empty bands raised by HSE06's shift. The index is at 633 nm, from ε∞ in a finite field, with that spectrum's dispersion. A defect's absorption can pull a cell's index below √ε∞.", "check_against_measurements": {"summary": "Against measurements on deposited films, at their measured densities, this method's mean error, and its root-mean-square error in a change, were: Young's modulus 15% high and 31% (9 cases, and 4 with no value); index 31% high and 76% (10 cases, and 7 with no value); dielectric constant κ 4% low and 23% (13 cases, and 1 with no value). Over amorphous materials of all sorts, they were 1% high and 2% for 50 bond lengths, and 1% high and 13% for 53 coordination numbers. The index did no better than predicting no change. No formation energy or thermal conductivity was compared.", "properties": {"Young's modulus": {"bar": "missed, with an error in a change of 31%, against a bar of 22% and 143% for predicting no change", "least_change_taken_as_resolved": "37%"}, "dielectric constant κ": {"bar": "missed, with an error in a change of 23%, against a bar of 15% and 40% for predicting no change", "least_change_taken_as_resolved": "27%"}, "mean bond length": {"bar": "missed, with an error in a change of 2.7% among films, against a bar of 2% and 22% for predicting no change", "least_change_taken_as_resolved": "4%"}, "mean coordination number": {"bar": "missed, with an error in a change of 13% (15% among films), against a bar of 10% and 69% for predicting no change", "least_change_taken_as_resolved": "17%"}}, "failed": {"refractive index": "an error in a change of 76%, against a bar of 3.5% and 18% for predicting no change"}}, "atoms_in_the_cell": {"B": 49, "C": 9, "H": 20, "N": 33}, "density_g_per_cm3": 1.921, "youngs_modulus_gpa": 142.853, "mean_coordination": 3.187, "mean_bond_length_angstrom": 1.506, "formation_energy_ev_per_atom": -0.521, "pressure_gpa": 1.317, "static_dielectric_constant": 6.217, "refractive_index": 2.165, "bulk_modulus_gpa": 104.397, "shear_modulus_gpa": 56.156, "electronic_dielectric_constant": 4.268, "hse06_gap_between_levels_at_gamma_ev": 1.356, "failures": [], "structure_from_the_learned_potential": {"cubic_cell_side_angstrom": 9.893, "positions_angstrom": {"B": [[2.118, 0.3, 6.055], [5.263, 1.772, 2.389], [1.319, 2.609, 5.336], [8.876, 7.497, 1.092], [7.41, 1.567, 3.806], [0.818, 4.507, 3.861], [5.565, 0.202, 0.087], [3.469, 8.361, 9.372], [5.685, 1.29, 8.11], [1.464, 3.537, 1.736], [5.013, 4.693, 6.629], [6.714, 9.566, 2.214], [7.105, 6.504, 8.002], [6.805, 7.143, 5.648], [1.286, 9.804, 3.704], [5.984, 7.551, 3.414], [5.417, 4.296, 1.735], [6.192, 3.759, 3.69], [6.948, 9.026, 7.289], [7.53, 3.735, 6.308], [7.328, 9.249, 4.695], [9.721, 6.067, 5.179], [2.978, 4.446, 5.159], [0.671, 9.391, 1.338], [7.711, 3.502, 0.71], [7.491, 3.863, 8.793], [4.135, 5.166, 1.168], [0.293, 7.607, 3.077], [7.823, 1.87, 1.614], [6.156, 5.171, 4.57], [8.987, 1.105, 5.711], [0.413, 1.785, 0.239], [2.47, 6.129, 9.354], [9.267, 4.074, 0.826], [0.427, 6.165, 6.725], [3.696, 0.241, 8.153], [7.406, 1.903, 9.857], [6.924, 8.122, 9.881], [2.768, 1.431, 1.617], [8.948, 1.447, 9.102], [7.88, 1.571, 7.737], [3.446, 2.368, 6.606], [2.059, 8.074, 7.597], [0.001, 5.39, 1.738], [9.428, 0.753, 7.372], [8.604, 3.531, 5.035], [3.171, 4.843, 7.515], [7.161, 5.685, 0.4], [0.915, 8.1, 5.441]], "C": [[0.558, 5.075, 7.814], [7.426, 3.004, 4.151], [1.945, 4.931, 8.453], [4.319, 9.462, 9.372], [4.557, 7.558, 2.782], [6.437, 4.87, 6.119], [2.85, 9.342, 7.105], [4.193, 1.706, 7.78], [1.524, 0.741, 0.765]], "H": [[9.263, 9.075, 9.593], [4.473, 7.804, 1.726], [1.956, 4.023, 9.065], [9.327, 9.468, 7.632], [3.31, 3.159, 2.628], [0.222, 4.105, 7.435], [4.031, 2.363, 8.648], [1.929, 0.315, 9.73], [9.732, 5.281, 8.624], [0.661, 1.139, 7.465], [9.731, 2.076, 4.072], [3.995, 6.645, 2.949], [8.736, 5.086, 3.604], [3.412, 5.427, 4.654], [1.64, 1.002, 3.405], [4.006, 8.339, 3.33], [4.257, 9.865, 1.912], [3.652, 8.829, 6.519], [4.676, 6.378, 8.045], [8.889, 1.53, 2.041]], "N": [[6.829, 8.741, 3.393], [1.114, 7.454, 6.733], [2.592, 2.782, 2.015], [7.227, 5.35, 8.893], [9.541, 8.694, 0.597], [4.34, 5.608, 7.488], [0.814, 8.906, 2.71], [7.076, 8.516, 5.912], [6.966, 7.974, 8.396], [6.35, 6.584, 4.398], [6.77, 0.609, 7.405], [1.062, 4.712, 2.513], [3.234, 5.828, 0.58], [0.249, 7.255, 4.469], [6.455, 9.196, 0.838], [9.646, 6.74, 2.057], [9.759, 2.275, 5.083], [1.359, 9.421, 5.081], [4.108, 0.96, 2.044], [9.326, 4.833, 4.405], [7.563, 3.06, 7.597], [6.705, 4.579, 1.229], [0.494, 3.135, 0.748], [6.011, 1.486, 9.547], [6.671, 1.147, 2.523], [1.733, 3.876, 4.806], [5.247, 3.173, 2.697], [7.564, 7.045, 0.746], [2.483, 7.519, 8.892], [8.057, 0.596, 4.706], [3.687, 3.842, 6.332], [2.311, 1.757, 5.936], [6.879, 6.177, 6.65]]}}, "structure_relaxed_by_dft": {"cubic_cell_side_angstrom": 9.893, "positions_angstrom": {"B": [[2.043, 0.313, 6.096], [5.293, 1.779, 2.385], [1.317, 2.608, 5.327], [8.875, 7.479, 1.093], [7.452, 1.579, 3.776], [0.837, 4.491, 3.833], [5.553, 0.206, 0.095], [3.448, 8.372, 9.339], [5.68, 1.324, 8.138], [1.487, 3.524, 1.666], [5.021, 4.724, 6.599], [6.719, 9.569, 2.207], [7.082, 6.522, 8.004], [6.835, 7.156, 5.636], [1.244, 9.795, 3.718], [5.975, 7.559, 3.43], [5.449, 4.31, 1.786], [6.206, 3.733, 3.725], [6.935, 9.053, 7.291], [7.595, 3.756, 6.341], [7.33, 9.265, 4.679], [9.749, 6.03, 5.164], [3.012, 4.403, 5.099], [0.671, 9.38, 1.337], [7.722, 3.487, 0.67], [7.482, 3.908, 8.813], [4.203, 5.234, 1.215], [0.3, 7.58, 3.073], [7.861, 1.819, 1.55], [6.186, 5.164, 4.579], [8.986, 1.109, 5.702], [0.426, 1.77, 0.217], [2.498, 6.115, 9.339], [9.272, 4.046, 0.804], [0.43, 6.157, 6.749], [3.697, 0.228, 8.152], [7.428, 1.832, 9.839], [6.921, 8.127, 9.881], [2.789, 1.409, 1.599], [8.973, 1.407, 9.106], [7.867, 1.594, 7.815], [3.446, 2.356, 6.591], [2.01, 8.079, 7.629], [9.886, 5.358, 1.735], [9.395, 0.715, 7.348], [8.614, 3.536, 5.068], [3.183, 4.877, 7.458], [7.142, 5.689, 0.403], [0.889, 8.097, 5.452]], "C": [[0.557, 5.073, 7.852], [7.436, 3.008, 4.165], [1.982, 4.93, 8.427], [4.316, 9.453, 9.378], [4.494, 7.598, 2.911], [6.466, 4.882, 6.135], [2.785, 9.357, 7.145], [4.196, 1.693, 7.758], [1.533, 0.717, 0.778]], "H": [[9.277, 9.037, 9.584], [4.342, 7.916, 1.879], [2.023, 4.01, 9.028], [9.251, 9.417, 7.553], [3.352, 3.156, 2.554], [0.189, 4.107, 7.484], [3.978, 2.371, 8.609], [1.905, 0.268, 9.736], [9.771, 5.322, 8.685], [0.652, 1.049, 7.495], [9.738, 2.088, 4.064], [3.939, 6.673, 3.062], [8.743, 5.085, 3.601], [3.448, 5.375, 4.571], [1.571, 1.006, 3.422], [4.011, 8.352, 3.559], [4.285, 9.846, 1.99], [3.556, 8.847, 6.511], [4.639, 6.489, 7.885], [8.926, 1.59, 2.069]], "N": [[6.818, 8.748, 3.383], [1.068, 7.457, 6.756], [2.619, 2.775, 1.951], [7.171, 5.381, 8.89], [9.55, 8.671, 0.597], [4.311, 5.689, 7.366], [0.805, 8.889, 2.717], [7.054, 8.541, 5.904], [6.934, 7.985, 8.393], [6.383, 6.573, 4.382], [6.755, 0.627, 7.435], [1.065, 4.678, 2.482], [3.313, 5.827, 0.536], [0.267, 7.221, 4.472], [6.419, 9.178, 0.843], [9.638, 6.707, 2.063], [9.763, 2.291, 5.077], [1.32, 9.42, 5.1], [4.126, 0.948, 2.068], [9.346, 4.824, 4.391], [7.594, 3.094, 7.636], [6.702, 4.565, 1.212], [0.519, 3.144, 0.663], [5.999, 1.489, 9.569], [6.701, 1.149, 2.506], [1.753, 3.865, 4.779], [5.236, 3.175, 2.721], [7.568, 7.045, 0.743], [2.452, 7.51, 8.897], [8.086, 0.593, 4.669], [3.717, 3.842, 6.297], [2.297, 1.76, 5.939], [6.942, 6.189, 6.64]]}}, "run_times": ["melt and quenches on learned NEPs in LAMMPS, and an anneal on PET-MAD-S 1.6, 6 runs (111 to 115 atoms): 7,809 to 10,138 s each on 4 vCPUs (AMD EPYC).", "r²SCAN+rVV10 relaxation in VASP, 5 runs (111 to 115 atoms): 459 to 1,167 s each on 16 vCPUs (AMD EPYC, Intel Xeon).", "r²SCAN response to a field in VASP, 4 runs (111 to 115 atoms): 793 to 1,518 s each on 16 vCPUs (AMD EPYC).", "r²SCAN+rVV10 force constants in VASP, 3 runs (111 to 115 atoms): 407 to 998 s each on 16 vCPUs (AMD EPYC).", "r²SCAN+rVV10 elastic constants in VASP, 4 runs (111 to 115 atoms): 673 to 1,652 s each on 16 vCPUs (AMD EPYC, Intel Xeon).", "HSE06 levels in VASP, 4 runs (111 to 115 atoms): 86 to 108 s each on 16 vCPUs (AMD EPYC, Intel Xeon).", "r²SCAN optical spectrum in VASP, 4 runs (111 to 115 atoms): 226 to 441 s each on 16 vCPUs (AMD EPYC).", "r²SCAN+rVV10 force constants in VASP, with no result: 420 s on 16 vCPUs (AMD EPYC).", "r²SCAN+rVV10 elastic constants in VASP, with no result: 457 s on 16 vCPUs (Intel Xeon).", "r²SCAN response to a field in VASP (again, by damped steps, as the Born charges had missed their sum rule) (111 atoms): 1,171 s on 16 vCPUs (AMD EPYC)."]}